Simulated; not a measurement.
{"formula": "Na2BeSi2O6", "space_group": "Fdd2", "property": "electric field gradients and quadrupole couplings", "method": {"name": "r²SCAN", "program": "dft", "known_error": "In our tests on 74 crystals, 83 quadrupole couplings of various elements lay typically 10% from the measured ones, and within 25% four times in five, though small ones can be far off."}, "notes": ["The gradients are for atoms at rest. Vzz is the tensor's principal value of largest size. A coupling is the size of eQVzz/h, for the isotope's tabulated quadrupole moment Q (Stone, IAEA, INDC(NDS)-0833, 2021). A site's number counts its element's sites in the structure's order.", "The remaining notes are on the crystal's structure and ground state.", "The gap in r²SCAN is typically 20 to 30% too narrow, by our tests."], "caution": "Some of these results are doubtful; see the notes after them.", "structure": {"cell": {"a": 6.862, "b": 21.077, "c": 21.066}, "sites": [["Na", "8a", 0, 0, 0], ["Na", "8a", 0, 0, 0.3711], ["Na", "16b", 0.0057, 0.1736, 0.89], ["Na", "16b", 0.0103, 0.158, 0.5247], ["Be", "8a", 0, 0, 0.2252], ["Be", "16b", 0.0153, 0.1681, 0.685], ["Si", "8a", 0, 0, 0.5191], ["Si", "8a", 0, 0, 0.8593], ["Si", "16b", 0.0059, 0.1839, 0.3717], ["Si", "16b", 0.0114, 0.1498, 0.035], ["O", "16b", 0.0447, 0.4011, 0.5923], ["O", "16b", 0.0478, 0.4386, 0.3128], ["O", "16b", 0.0497, 0.4377, 0.9788], ["O", "16b", 0.0597, 0.2635, 0.8164], ["O", "16b", 0.061, 0.2677, 0.1496], ["O", "16b", 0.0676, 0.2236, 0.4332], ["O", "16b", 0.0784, 0.0552, 0.273], ["O", "16b", 0.0812, 0.1157, 0.6307], ["O", "16b", 0.0817, 0.1098, 0.9749]], "relaxed_in": "r²SCAN", "starting_structure": "a measured one from the Crystallography Open Database"}, "values": {"sites": {"Na1": {"Vzz_1e21_V_per_m2": -0.72, "asymmetry": 0.52, "Vzz_axis": "at 15° to its shortest bond (to O)", "isotope": "23Na", "quadrupole_coupling_size_MHz": 1.81, "highest_NQR_line_MHz": 0.947}, "Na2": {"Vzz_1e21_V_per_m2": 1.77, "asymmetry": 0.87, "Vzz_axis": "at 84° to its shortest bond (to O)", "isotope": "23Na", "quadrupole_coupling_size_MHz": 4.44, "highest_NQR_line_MHz": 2.48}, "Na3": {"Vzz_1e21_V_per_m2": -1.19, "asymmetry": 0.5, "Vzz_axis": "at 29° to its shortest bond (to O)", "isotope": "23Na", "quadrupole_coupling_size_MHz": 2.99, "highest_NQR_line_MHz": 1.56}, "Na4": {"Vzz_1e21_V_per_m2": -0.69, "asymmetry": 0.45, "Vzz_axis": "at 64° to its shortest bond (to O)", "isotope": "23Na", "quadrupole_coupling_size_MHz": 1.74, "highest_NQR_line_MHz": 0.9}, "Be1": {"Vzz_1e21_V_per_m2": 0.027, "asymmetry": 0.04, "isotope": "9Be", "quadrupole_coupling_size_MHz": 0.034, "highest_NQR_line_MHz": 0.017}, "Be2": {"Vzz_1e21_V_per_m2": -0.042, "asymmetry": 0.39, "isotope": "9Be", "quadrupole_coupling_size_MHz": 0.054, "highest_NQR_line_MHz": 0.028}, "Si1": {"Vzz_1e21_V_per_m2": -3.62, "asymmetry": 0.86}, "Si2": {"Vzz_1e21_V_per_m2": -3.53, "asymmetry": 0.54}, "Si3": {"Vzz_1e21_V_per_m2": -3.44, "asymmetry": 0.74}, "Si4": {"Vzz_1e21_V_per_m2": -3.31, "asymmetry": 0.62}, "O1": {"Vzz_1e21_V_per_m2": 7.95, "asymmetry": 0.31, "isotope": "17O", "quadrupole_coupling_size_MHz": 4.92, "highest_NQR_line_MHz": 1.45}, "O2": {"Vzz_1e21_V_per_m2": 8.06, "asymmetry": 0.25, "isotope": "17O", "quadrupole_coupling_size_MHz": 4.99, "highest_NQR_line_MHz": 1.48}, "O3": {"Vzz_1e21_V_per_m2": 5.87, "asymmetry": 0.17, "isotope": "17O", "quadrupole_coupling_size_MHz": 3.64, "highest_NQR_line_MHz": 1.08}, "O4": {"Vzz_1e21_V_per_m2": 7.87, "asymmetry": 0.23, "isotope": "17O", "quadrupole_coupling_size_MHz": 4.87, "highest_NQR_line_MHz": 1.45}, "O5": {"Vzz_1e21_V_per_m2": 5.46, "asymmetry": 0.07, "isotope": "17O", "quadrupole_coupling_size_MHz": 3.38, "highest_NQR_line_MHz": 1.01}, "O6": {"Vzz_1e21_V_per_m2": 5.98, "asymmetry": 0.03, "isotope": "17O", "quadrupole_coupling_size_MHz": 3.7, "highest_NQR_line_MHz": 1.11}, "O7": {"Vzz_1e21_V_per_m2": 5.64, "asymmetry": 0.13, "isotope": "17O", "quadrupole_coupling_size_MHz": 3.49, "highest_NQR_line_MHz": 1.04}, "O8": {"Vzz_1e21_V_per_m2": 5.61, "asymmetry": 0.22, "isotope": "17O", "quadrupole_coupling_size_MHz": 3.47, "highest_NQR_line_MHz": 1.03}, "O9": {"Vzz_1e21_V_per_m2": 5.81, "asymmetry": 0.03, "isotope": "17O", "quadrupole_coupling_size_MHz": 3.6, "highest_NQR_line_MHz": 1.08}}}, "ground_state": {"method": "r²SCAN", "program": "dft", "energy_above_hull_meV_per_atom": 0, "magnetic_order": "none"}, "notes_on_the_results": {"notes": ["Where the asymmetry is near 1, Vzz's sign and axis say little."]}, "run_times": {"this_property": ["r²SCAN single point with electric field gradients (66 atoms, 48 k-points): 29 s on 16 vCPUs (AMD EPYC)."]}}